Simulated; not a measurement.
{"formula": "C8H18N2NiO6", "space_group": "P2_1", "property": "effective masses", "method": {"name": "r²SCAN+rVV10 without spin–orbit coupling or phonons, as the bare bands' conductivity masses, averaged over each edge's carriers at 300 K", "program": "The DFT code and BoltzTraP2 26.3.1"}, "notes": ["A carrier's mass is the harmonic mean over directions.", "The distance to the next band is the least at one k-point, among the states within 0.1 eV of the edge.", "A density-of-states mass is that of one band with both spins which would hold as many carriers.", "The moments are held in their order, which a real crystal may have lost at 300 K. Another order, even of nearly the same energy, can halve or double a heavy mass.", "Values are capped at 50 mₑ. A heavier mass is only rough, and the interpolation's noise can make it far too light.", "Coordinates of k are in the reciprocal axes of the conventional cell.", "The remaining notes are on the crystal's structure and ground state.", "Without a U, the gap in r²SCAN+rVV10 of a compound with moments on an open d shell can be several times too narrow.", "r²SCAN+rVV10 can choose the wrong magnetic order, or give one to a crystal that really has none."], "caution": "Some of these results are doubtful; see the notes after them.", "structure": {"cell": {"a": 7.469, "b": 9.045, "c": 8.173, "beta": 100.73}, "sites": [["N", "2a", 0.0363, 0.0029, 0.1447], ["N", "2a", 0.3292, 0.904, 0.3951], ["H", "2a", 0.0518, 0.6193, 0.6572], ["H", "2a", 0.0097, 0.082, 0.0546], ["H", "2a", 0.069, 0.8696, 0.4466], ["H", "2a", 0.1139, 0.36, 0.1334], ["H", "2a", 0.166, 0.1659, 0.3043], ["H", "2a", 0.1864, 0.0158, 0.562], ["H", "2a", 0.2218, 0.4434, 0.8036], ["H", "2a", 0.1968, 0.9721, 0.8359], ["H", "2a", 0.27, 0.4997, 0.1055], ["H", "2a", 0.2289, 0.4989, 0.4506], ["H", "2a", 0.2838, 0.8134, 0.8167], ["H", "2a", 0.3249, 0.3125, 0.0742], ["H", "2a", 0.3068, 0.3409, 0.5736], ["H", "2a", 0.359, 0.8098, 0.4637], ["H", "2a", 0.3651, 0.3653, 0.3745], ["H", "2a", 0.4051, 0.2106, 0.822], ["H", "2a", 0.4569, 0.0871, 0.5308], ["H", "2a", 0.466, 0.6551, 0.0239], ["Ni", "2a", 0.2699, 0.8711, 0.1366], ["C", "2a", 0.0662, 0.2467, 0.8222], ["C", "2a", 0.0729, 0.0737, 0.31], ["C", "2a", 0.1231, 0.4033, 0.8767], ["C", "2a", 0.1601, 0.9631, 0.4396], ["C", "2a", 0.2147, 0.3933, 0.0595], ["C", "2a", 0.3424, 0.4224, 0.4861], ["C", "2a", 0.4803, 0.5928, 0.7134], ["C", "2a", 0.4848, 0.0065, 0.4383], ["O", "2a", 0.092, 0.7054, 0.1655], ["O", "2a", 0.1842, 0.1633, 0.7789], ["O", "2a", 0.2075, 0.8709, 0.8802], ["O", "2a", 0.3774, 0.7029, 0.6857], ["O", "2a", 0.4495, 0.0459, 0.1424], ["O", "2a", 0.4637, 0.708, 0.1281]], "relaxed_in": "r²SCAN+rVV10", "starting_structure": "a measured one from the Crystallography Open Database"}, "values": {"electron_mass_mₑ": 36, "electron_masses_by_direction_mₑ": {"along a": 18, "along b": 37, "normal to the ab plane": "over 50"}, "electron_density_of_states_mass_mₑ": 11, "effective_density_of_conduction_states_at_300_K_per_cm3": 8.7e+20, "conduction_bottom_at": "zone-boundary point k = (0.5, 0, 0)", "distance_to_the_next_conduction_band_of_its_spin_eV": 0.0, "distance_to_the_conduction_bottom_of_the_other_spin_eV": 0.95, "hole_mass_mₑ": 17, "hole_masses_by_direction_mₑ": {"along b": 14, "at 17° from [10−1]": 14, "at 12° from [101]": 35}, "hole_density_of_states_mass_mₑ": 6.7, "effective_density_of_valence_states_at_300_K_per_cm3": 4.3e+20, "valence_top_at": "zone-boundary point k = (0.5, 0, −0.5)", "distance_to_the_next_valence_band_of_its_spin_eV": 0.0, "distance_to_the_valence_top_of_the_other_spin_eV": 0.22}, "ground_state": {"method": "r²SCAN+rVV10", "program": "dft", "energy_above_hull_meV_per_atom": 86, "magnetic_order": "ferromagnetic", "kind_of_order_is_decided_in_this_method": false}, "notes_on_the_results": {"notes": ["Electrons, whose edge lies at the zone-boundary point k = (0.5, 0, 0): 18.5 mₑ along a, 37.4 along b and 450 normal to the ab plane, with a harmonic mean of 36.1. Their density-of-states mass, that of one band with both spins which would hold as many carriers as all their valleys do, is 10.6 mₑ. At the edge's own wavevector, the next band of its spin lies 0.05 eV higher. Among the states within 0.1 eV of the edge, that vertical distance falls to zero. The other spin's edge lies about 0.95 eV higher.", "The gap of these bands, 3.41 eV, is well under HSE06's, 5.75, but HSE06 can overstate the gaps of such compounds, so either may be the nearer.", "The remaining notes are on the crystal's structure and ground state.", "The magnetic order is undecided, since the lowest states are too close to rank with confidence.", "The gap depends on the order: in r²SCAN+rVV10 and on the same k-points, another state, with opposed spins and no net moment, has a gap that is 0.08 eV wider."], "on_the_method": {"known_error": "We have no test on magnets or on crystals of molecules or on bands as narrow as its electrons' and holes', whose masses depend strongly on the functional, and whose real carriers often hop as small polarons."}}, "run_times": {"this_property": ["r²SCAN+rVV10 single point with band energies, 5 runs (70 atoms, 72 k-points, spin-polarised): from 62 s (bands at 1 k-point) to 6.5 min (bands at 320 k-points) on 16 vCPUs, summing to 16 min.", "BoltzTraP2, band interpolation and Boltzmann transport (70 atoms, 14 bands, 145 irreducible k-points): 5 s on 4 vCPUs (AMD EPYC).", "Together these used 4.4 vCPU-hours."]}}